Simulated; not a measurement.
{"formula": "Ta2Fe", "space_group": "I4/mmm", "property": "magnetic ground state among collinear orders", "method": {"name": "r²SCAN", "program": "dft", "known_error": "On metals of V to Ni other than oxides and halides in our tests, it told rightly whether a magnet has a net moment or is an antiferromagnet in 82 of 96, made strong magnets' net moments 14% too large on average, and gave moments to 13 of 22 that have no magnetic order. Its competing phases and elements may have used any of our builds. Put on one zero, their energies agreed within 0.13 meV per atom in nine of ten, but about one magnetic run in fifty ended in another state."}, "notes": ["The moments are spins alone, and a site's is that within a sphere whose radius is about 0.4 of its atom's shortest bond.", "The values with spin–orbit coupling rest on a further run, with no atom moved and the spins started along c. All the others leave it out.", "The polarisation is averaged over about 0.1 eV.", "Moments that are too large can reverse the polarisation's sign, as they do in iron.", "r²SCAN puts the magnetic metals Cr, Fe and Co too low in energy beside many of their compounds, so one that has been made can seem unstable, most of all where that element is among its competing phases.", "In our tests r²SCAN made most magnetic metals' net moments too large, a few by over half. A weak moment can be several times too large, and even a large one may not be real."], "caution": "Some of these results are doubtful; see the notes after them.", "values": {"magnetic_order": "ferromagnetic", "kind_of_order_is_decided_in_this_method": true, "net_moment_μB_per_formula_unit": 0.83, "magnetisation_T": 0.2, "site_moments_μB": {"Ta": -0.26, "Fe": 1.8}, "spin_polarisation_at_fermi_level_percent": 6, "with_spin_orbit": {"sizes_of_spin_moments_μB": {"Ta": 0.25, "Fe": 1.8}, "net_spin_moment_μB_per_formula_unit": 0.85}, "without_it_on_the_same_k_points": {"sizes_of_spin_moments_μB": {"Ta": 0.26, "Fe": 1.8}, "net_spin_moment_μB_per_formula_unit": 0.82}, "list_of_orders": [{"order": "parallel spins", "energy_meV_per_magnetic_atom": 0}, {"order": "spins opposed in none of the Fe–Fe pairs at 3.10 Å and half at 5.39 Å", "energy_meV_per_magnetic_atom": 36}, {"order": "spins opposed in none of the Fe–Fe pairs at 3.10 Å and all at 5.39 Å", "energy_meV_per_magnetic_atom": 58}, {"order": "spins opposed in half of the Fe–Fe pairs at 3.10 Å and half at 5.39 Å", "energy_meV_per_magnetic_atom": 84}, {"order": "spins opposed in all of the Fe–Fe pairs at 3.10 Å and half at 5.39 Å", "energy_meV_per_magnetic_atom": 126}]}, "structure": {"cell": {"a": 3.098, "c": 9.851}, "sites": [["Ta", "4e", 0, 0, 0.3446], ["Fe", "2a", 0, 0, 0]], "relaxed_in": "r²SCAN", "starting_structure": "a calculated one from the Alexandria database"}, "ground_state": {"method": "r²SCAN", "program": "dft", "energy_above_hull_meV_per_atom": 24}, "notes_on_the_results": {"notes": ["By their coarse meshes of k-points, the list's energies can be several meV off.", "The opposed moments on Ta are too small to count in the order's name, and over 0.5 μB they would make it ferrimagnetic.", "This is the lowest state found from 11 collinear starts. The list's distances and energies, per Fe, are from rougher runs with fewer k-points, on the structure relaxed from parallel spins. With the two compared states relaxed and with the full k-points, the best other state of short period (spins opposed in none of the pairs at 3.10 Å and all at 5.39 Å) lies 49 meV per Fe higher. An order that turns over less often, as with two layers up and two down, or unevenly, as with one spin in four, lies closer to parallel spins, at +36 meV per Fe in the rougher runs, but isn't counted as the best other state. The list leaves out further states, from +130 up."]}}